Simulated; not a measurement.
{"formula": "BiPdSbO6", "space_group": "P-31c", "property": "phonon spectrum", "method": {"name": "harmonic phonons by finite displacements in r²SCAN", "program": "The DFT code for the forces and phonopy 4.13 for the interpolation, with our own scripts for the force constants and sums", "known_error": "In our tests of r²SCAN on insulators without moments, the highest optical frequency at Γ, without any longitudinal shift, was typically 1.3% from the measured one (91 crystals) and the entropy at 298 K 1.2% (62), with nine in ten within about 6 and 4%, but one soft polar mode was 30% too low."}, "notes": ["The force constants are from frozen waves at 4 distinct wavevectors, on a superlattice that is at least 10 Å across.", "The LO–TO splitting is from Born charges and ε∞ found by perturbation theory with r²SCAN.", "The sums over the modes are given whether or not the crystal survives to each temperature, and leave out anharmonicity and thermal expansion.", "An instability between the calculated wavevectors could be missed, as could a weak one to a uniform strain.", "The Debye temperature is that of a Debye spectrum with the same mean frequency, and can lie far from the usual one, which rests on the sound waves.", "The dispersion's lines are in the reciprocal axes of the conventional cell, and run from Γ up to the wave that doubles the primitive cell. A point with * is interpolated, which is least sure for the lowest branches, and can make a real mode imaginary. At ζ = 0 the longitudinal modes have their shift for that direction.", "The vibrations are calculated without spin–orbit coupling, which can shift them with such heavy atoms.", "The remaining notes are on the crystal's structure and ground state.", "In our tests on compounds of Rh, Ir, Pd, Pt or Au with oxygen or a halogen, the gap in r²SCAN was typically 30 to 50% narrower than HSE06's, which may itself be too wide."], "values": {"has_imaginary_modes": false, "highest_frequency_cm-1": 668, "optical_frequencies_at_gamma_cm-1": [78, 78, 93, 93, 101, 109, 109, 123, 142, 178, 180, 198, 198, 201, 229, 229, 274, 284, 284, 294, 294, 297, 314, 314, 331, 333, 333, 483, 483, 494, 494, 501, 501, 532, 536, 544, 544, 547, 554, 554, 560, 560, 572, 574, 592, 592, 633, 633, 636, 645, 661], "frequencies_at_zone_boundary_cm-1": {"M": [42, 70, 76, 80, 81, 90, 90, 97, 106, 119, 128, 137, 192, 197, 206, 213, 215, 219, 223, 258, 264, 264, 271, 274, 284, 291, 317, 327, 342, 348, 488, 490, 504, 505, 511, 518, 520, 523, 528, 541, 560, 563, 568, 573, 581, 584, 589, 598, 599, 607, 633, 642, 652, 654], "A": [49, 49, 49, 49, 75, 75, 104, 104, 104, 104, 155, 155, 181, 181, 213, 213, 213, 213, 249, 249, 289, 289, 289, 289, 320, 320, 325, 325, 325, 325, 490, 490, 490, 490, 519, 519, 519, 519, 540, 540, 553, 553, 553, 553, 573, 573, 618, 618, 618, 618, 638, 638, 656, 656], "L": [74, 74, 78, 78, 83, 83, 88, 88, 120, 120, 125, 125, 194, 194, 208, 208, 216, 216, 249, 249, 264, 264, 273, 273, 285, 285, 322, 322, 346, 346, 495, 495, 497, 497, 509, 509, 532, 532, 544, 544, 557, 557, 564, 564, 572, 572, 587, 587, 620, 620, 638, 638, 649, 649]}, "dispersion_cm-1": {"(ζ, 0, 0)": {"ζ = 0": [0, 0, 0, 78, 78, 93, 93, 101, 109, 123, 135, 142, 178, 180, 198, 199, 201, 229, 229, 274, 284, 294, 294, 297, 301, 314, 316, 331, 333, 333, 483, 483, 494, 501, 501, 532, 536, 544, 544, 547, 554, 554, 560, 560, 572, 572, 574, 592, 633, 633, 636, 641, 645, 661], "ζ = 1/4*": [38, 52, 69, 83, 92, 93, 101, 103, 108, 114, 138, 148, 158, 169, 202, 205, 210, 227, 242, 263, 274, 282, 286, 288, 292, 300, 314, 329, 335, 340, 493, 494, 500, 504, 505, 511, 523, 524, 537, 540, 545, 558, 567, 569, 575, 580, 593, 594, 621, 626, 637, 643, 651, 652], "ζ = 1/2": [42, 70, 76, 80, 81, 90, 90, 97, 106, 119, 128, 137, 192, 197, 206, 213, 215, 219, 223, 258, 264, 264, 271, 274, 284, 291, 317, 327, 342, 348, 488, 490, 504, 505, 511, 518, 520, 523, 528, 541, 560, 563, 568, 573, 581, 584, 589, 598, 599, 607, 633, 642, 652, 654]}, "(ζ, ζ, 0)": {"ζ = 0": [0, 0, 0, 78, 78, 93, 93, 101, 109, 123, 135, 142, 178, 180, 198, 199, 201, 229, 229, 274, 284, 294, 294, 297, 301, 314, 316, 331, 333, 333, 483, 483, 494, 501, 501, 532, 536, 544, 544, 547, 554, 554, 560, 560, 572, 572, 574, 592, 633, 633, 636, 641, 645, 661], "ζ = 1/3*": [77, 77, 78, 84, 84, 84, 102, 102, 124, 124, 130, 135, 182, 182, 190, 196, 211, 211, 252, 252, 259, 278, 278, 286, 292, 292, 310, 310, 343, 351, 486, 498, 498, 513, 516, 516, 527, 530, 533, 533, 534, 554, 554, 575, 578, 578, 589, 589, 621, 621, 638, 639, 639, 659], "ζ = 1/2": [42, 70, 76, 80, 81, 90, 90, 97, 106, 119, 128, 137, 192, 197, 206, 213, 215, 219, 223, 258, 264, 264, 271, 274, 284, 291, 317, 327, 342, 348, 488, 490, 504, 505, 511, 518, 520, 523, 528, 541, 560, 563, 568, 573, 581, 584, 589, 598, 599, 607, 633, 642, 652, 654]}, "(0, 0, ζ)": {"ζ = 0": [0, 0, 0, 78, 78, 93, 93, 109, 109, 123, 142, 145, 180, 183, 198, 198, 229, 229, 241, 274, 284, 284, 294, 294, 297, 314, 314, 331, 333, 333, 483, 483, 494, 494, 501, 501, 536, 544, 544, 546, 554, 554, 560, 560, 572, 574, 592, 592, 633, 633, 636, 645, 646, 661], "ζ = 1/4*": [26, 26, 39, 68, 68, 98, 98, 106, 108, 108, 149, 151, 181, 183, 202, 202, 224, 224, 242, 263, 286, 286, 293, 293, 307, 318, 318, 328, 331, 331, 485, 485, 494, 494, 505, 505, 537, 537, 537, 544, 552, 552, 556, 556, 573, 574, 603, 603, 629, 629, 637, 641, 651, 659], "ζ = 1/2": [49, 49, 49, 49, 75, 75, 104, 104, 104, 104, 155, 155, 181, 181, 213, 213, 213, 213, 249, 249, 289, 289, 289, 289, 320, 320, 325, 325, 325, 325, 490, 490, 490, 490, 519, 519, 519, 519, 540, 540, 553, 553, 553, 553, 573, 573, 618, 618, 618, 618, 638, 638, 656, 656]}}, "density_of_states": {"bin_width_cm-1": 40, "percent_of_modes": [0, 6, 11, 5, 4, 7, 8, 9, 5, 0, 0, 0, 11, 11, 10, 7, 5]}, "mean_frequency_cm-1": 359, "mean_frequency_by_element_cm-1": {"Bi": 92, "Pd": 269, "Sb": 231, "O": 440}, "debye_temperature_of_the_mean_frequency_K": 689, "widest_gap_cm-1": 127, "branch_groups": [{"branches": 30, "range_cm-1": [0, 354], "kinetic_energy_percent": {"O": 47, "Bi": 20, "Sb": 18, "Pd": 16}}, {"branches": 24, "range_cm-1": [481, 668], "kinetic_energy_percent": {"O": 92}}], "zero_point_energy_meV_per_atom": 66.8, "vibrational_free_energy_meV_per_atom": {"50 K": 67, "100 K": 65, "200 K": 55, "298 K": 38, "600 K": -51, "1000 K": -223}, "vibrational_entropy_J_per_K_mol_atoms": {"50 K": 1.8, "100 K": 5.6, "200 K": 13.4, "298 K": 20.2, "600 K": 35.1, "1000 K": 47.2}, "isochoric_heat_capacity_J_per_K_mol_atoms": {"50 K": 3.5, "100 K": 8.0, "200 K": 14.8, "298 K": 18.9, "600 K": 23.1, "1000 K": 24.2}, "isochoric_specific_heat_at_298_K_J_per_g_K": 0.319, "mean_on_site_force_constant_N_per_m": {"Bi": 128, "Pd": 618, "Sb": 539, "O": 209}, "rms_displacement_along_one_axis_at_298_K_Å": {"Bi": 0.076, "Pd": 0.059, "Sb": 0.062, "O": 0.085}, "rms_displacement_along_one_axis_at_0_K_Å": {"Bi": 0.032, "Pd": 0.03, "Sb": 0.03, "O": 0.056}, "rms_displacement_by_axis_at_298_K_Å": {"Bi": {"c": 0.075, "perpendicular to c": 0.077}, "Pd": {"c": 0.068, "perpendicular to c": 0.054}, "Sb": {"c": 0.072, "perpendicular to c": 0.057}, "O": {"c": 0.091, "perpendicular to c": 0.082}}}, "structure": {"cell": {"a": 5.239, "c": 9.979}, "sites": [["Bi", "2b", 0, 0, 0], ["Pd", "2c", "1/3", "2/3", 0.25], ["Sb", "2d", "2/3", "1/3", 0.25], ["O", "12i", 0.0008, 0.3648, 0.6404]], "relaxed_in": "r²SCAN", "starting_structure": "a calculated one from the Alexandria database"}, "ground_state": {"method": "r²SCAN", "program": "dft", "energy_above_hull_meV_per_atom": 0, "magnetic_order": "none"}, "notes_on_the_results": {"notes": ["The optical frequencies at Γ are without the shift of the longitudinal modes, which takes none above the highest.", "The zone's boundary is listed only where a wave doubles the cell. The softest mode there has 47% of its kinetic energy on Bi, 27% on Sb, 15% on O and 11% on Pd."]}, "run_times": {"this_property": ["r²SCAN single point (18 atoms, 144 k-points): 21 s on 4 vCPUs (AMD EPYC).", "r²SCAN single point, 47 runs: from 16 s (18 atoms, 144 k-points) to 52 s (36 atoms, 72 k-points) on 16 vCPUs, summing to 28 min.", "r²SCAN DFPT permittivity and Born charges with their ground state (18 atoms, 75 k-points, further k-points of its own for the field's response): 39 s on 16 vCPUs (AMD EPYC).", "phonopy, phonon spectrum and thermal properties from given force constants (18 atoms): 5 s on 4 vCPUs (AMD EPYC).", "phonopy, phonon density of states from given force constants (18 atoms): 3 s on 4 vCPUs (AMD EPYC).", "phonopy, phonon dispersion from given force constants (18 atoms): 2 s on 4 vCPUs (AMD EPYC).", "Together these used 7.6 vCPU-hours."]}}